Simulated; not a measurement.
{"formula": "ScCoRhSn", "space_group": "F-43m", "property": "magnetic ground state among collinear orders", "method": {"name": "r²SCAN", "program": "dft", "known_error": "On metals of V to Ni other than oxides and halides in our tests, it told rightly whether a magnet has a net moment or is an antiferromagnet in 82 of 96, made strong magnets' net moments 14% too large on average, and gave moments to 13 of 22 that have no magnetic order. Its competing phases and elements may have used any of our builds. Put on one zero, their energies agreed within 0.13 meV per atom in nine of ten, but about one magnetic run in fifty ended in another state."}, "notes": ["The moments are spins alone, and a site's is that within a sphere whose radius is about 0.4 of its atom's shortest bond.", "The values with spin–orbit coupling rest on a further run, with no atom moved and the spins started along c. All the others leave it out.", "r²SCAN puts the magnetic metals Cr, Fe and Co too low in energy beside many of their compounds, so one that has been made can seem unstable, most of all where that element is among its competing phases.", "Plain r²SCAN's moments in the antiferromagnetic metals that we tested were about right where the measured ones are large, but 1 to 2 μB too high where those are about 2 μB or less. Plain r²SCAN also gives moments, small or large, to many metals that have no magnetic order."], "caution": "Some of these results are doubtful; see the notes after them.", "structure": {"cell": {"a": 6.336}, "sites": [["Sc", "4a", 0, 0, 0], ["Co", "4c", 0.25, 0.25, 0.25], ["Rh", "4d", 0.75, 0.75, 0.75], ["Sn", "4b", 0.5, 0.5, 0.5]], "relaxed_in": "r²SCAN", "starting_structure": "a calculated one from the Open Quantum Materials Database"}, "values": {"magnetic_order": "antiferromagnetic", "kind_of_order_is_decided_in_this_method": true, "net_moment_μB_per_formula_unit": 0.0, "site_moments_μB": {"Co": [1.53, -1.53], "Rh": [0.12, -0.12]}, "with_spin_orbit": {"sizes_of_spin_moments_μB": {"Co": 1.53}}, "without_it_on_the_same_k_points": {"sizes_of_spin_moments_μB": {"Co": 1.53}}, "list_of_orders": [{"order": "the ground state's order (spins opposed in 2/3 of the Co–Co pairs at 4.48 Å and none at 6.33 Å)", "energy_meV_per_magnetic_atom": -36}, {"order": "parallel spins", "energy_meV_per_magnetic_atom": 0}, {"order": "spins opposed in 2/3 of the Co–Co pairs at 4.48 Å and 1/3 at 6.33 Å", "energy_meV_per_magnetic_atom": 31}, {"order": "spins opposed in half of the Co–Co pairs at 4.48 Å and all at 6.33 Å", "energy_meV_per_magnetic_atom": 162}]}, "ground_state": {"method": "r²SCAN", "program": "dft", "energy_above_hull_meV_per_atom": 15}, "notes_on_the_results": {"notes": ["By their coarse meshes of k-points, the list's energies can be several meV off.", "Spins are opposed in 2/3 of the Co–Co pairs at 4.48 Å and in none at 6.34 Å. The spins form alternating (100) layers, 3.2 Å apart.", "This is the lowest state found from five collinear starts. The list's distances and energies, per Co, are from rougher runs with fewer k-points, on the structure relaxed from parallel spins. With the two compared states relaxed and with the full k-points, this state lies 37 meV per Co below parallel spins. The list leaves out the state without moments, which lies at +447.", "In its magnetic order, a distortion strains the crystal by up to 0.2%, which is averaged out in the structure that is given."]}}